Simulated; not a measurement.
{"formula": "Sr2Ni4Ga3Ge", "space_group": "P-4m2", "property": "optical response and colour of a metal", "method": {"name": "r²SCAN", "program": "dft", "known_error": "In our tests on 21 metals, its reflectance near 633 nm missed the measured one by 4 percentage points in the median, but by 19 to 28 in copper, TiN and AuAl₂, and in an earlier test by 38 in VN."}, "notes": ["The spectrum is that of independent particles, without local fields or spin–orbit coupling. The free electrons' damping isn't calculated, but taken as 0.1 eV. The transitions between bands are smeared by 0.1 eV, and their lifetimes, which would smooth peaks and dips, are left out.", "A reflectance is a flat surface's at normal incidence, and the colour is that of its mirror reflection in daylight. They and ε are means over polarisations. The film is free-standing and has that mean ε, and the sunlight is AM1.5G. The sphere is far smaller than the wavelength, and a value for a range is a mean over photon energy.", "The lowest plasmon is taken as the first energy at which ε₁ rises through zero with an ε₂ under 2, or under 5 if that zero is sharp. The strongest peak of energy loss can lie far higher. Over 8 eV ε₁ often grazes zero, so the plasmon can be many eV wide, and another zero could have counted. Its energy hasn't been tested against measurement."], "values": {"unscreened_plasma_energy_of_free_electrons_eV": 4.17, "least_unscreened_plasma_energy_over_polarisations_eV": 2.79, "polarisation_of_plasmon_and_onset": "across c", "lowest_plasmon_eV": 12.83, "interband_onset_eV": null, "reflectance_percent": {"450 nm": 49, "550 nm": 61, "633 nm": 66, "650 nm": 66}, "permittivity_at_633_nm": {"ε1": -9.9, "ε2": 13}, "interband_ε2": {"0.5 eV": 76, "0.75 eV": 54, "1 eV": 37, "1.25 eV": 25, "1.5 eV": 22, "2 eV": 13, "3 eV": 6.9, "5 eV": 5.2}, "plasmonic_quality_−ε1/ε2_at_633_nm": 0.74, "colour_CIELAB": {"L*": 82, "a*": 0, "b*": 11, "C*": 11}, "sunlight_absorbed_by_an_opaque_piece_percent": 34, "daylight_through_a_10_nm_film_percent": 36, "width_of_hyperbolic_range_eV": 0.0, "absorption_of_a_small_sphere_in_water_um2_per_um3": {"400 to 700 nm": 28, "700 to 1350 nm": 4.8}, "mean_interband_ε2_from_800_to_2500_nm": 39}, "structure": {"cell": {"a": 4.248, "c": 9.71}, "sites": [["Sr", "2g", 0, 0.5, 0.2454], ["Ni", "1a", 0, 0, 0], ["Ni", "1b", 0.5, 0.5, 0], ["Ni", "2g", 0, 0.5, 0.6227], ["Ga", "1c", 0.5, 0.5, 0.5], ["Ga", "2g", 0, 0.5, 0.8824], ["Ge", "1d", 0, 0, 0.5]], "relaxed_in": "r²SCAN", "starting_structure": "a guess, made by putting other elements into a known structure and scaling its cell"}, "ground_state": {"method": "r²SCAN", "program": "dft", "energy_above_hull_meV_per_atom": 81, "magnetic_order": "none"}, "notes_on_the_results": {"notes": ["The free electrons' plasma energy is 4.17 eV (4.7 across c and 2.8 along c). The plasmon is given for light polarised across c, where the crystal conducts best. That polarisation's ε₁ first rises through zero at 5.98 eV, but with an ε₂ of 4.0 that is too damped to count as a plasmon. With such a loss a zero counts only if its width is under a fifth of its energy, and this one's width is 2.29 eV. The lowest zero that is sharp, or has little loss, is the plasmon at 12.83 eV.", "Up to 8 eV, the mean ε₂ of the transitions between bands has local peaks of 8.7 at 4.4 eV and 5.3 at 6.9 eV. For light polarised across c, the ε₂ of the transitions between bands is already over 1 at 0.3 eV, the lowest energy that is looked at, so no onset is given. A clear window, in which it stays under 1 just above the plasmon, is looked for only where the plasmon lies under 5 eV.", "Between 0.5 and 5 eV, a small sphere of it in water absorbs with its most prominent peak at 3.64 eV, where its cross-section for each volume is 53 μm² per μm³ and ε is −1.3 + 6.2i for the polarisation that absorbs most. By 5 eV that cross-section has risen further, to 89. The sphere's plasmon needs ε₁ near −3.5 and a small ε₂.", "From 3.66 eV to 4.42 eV, ε₁ is negative for one polarisation and positive for another, and that is the widest of several such stretches. But to count as hyperbolic it has to be larger in size than ε₂ in both, and no such range is 0.05 eV wide. Within that stretch it comes nearest at 4.38 eV, where ε is −0.83 + 7.3i across c and 1.6 + 11i along c."]}, "run_times": {"this_property": ["r²SCAN single point with independent-particle optics (10 atoms, 384 k-points, 192-point k-mesh for the optics, 158 bands, k·p interpolation between the k-points): 2.5 min on 4 vCPUs (AMD EPYC)."]}}